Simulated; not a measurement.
{"formula": "PdAgAu", "space_group": "I4mm", "property": "orbital make-up of the electronic states", "method": {"name": "r²SCAN, with Löwdin's projections of the states", "program": "our DFT code", "known_error": "In our tests on 61 crystals, our DFT code and VASP agreed within 0.05 eV on a centre and 1 point on a share nine times in ten, but another choice of orbitals often changes a share by 10 to 60% of itself, and typically moves a centre by 0.1 eV, or by 0.3 for an early metal's d and 0.7 for a metal's p."}, "notes": ["Our DFT code projects the states on free atoms' orbitals, made orthogonal by Löwdin's method, and our own script averages over energy, so counts and shares are approximate.", "A shell's centre is the mean energy of the middle 80% of its filled states, over all its element's atoms, and its marks are the means around their 10% and 90% points. Its count includes its share of the bonds, so a formally empty shell has one too.", "Energies are from the Fermi level, and states are counted down to −12 eV. A shell may have gaps between its marks, so its centre is a mean and needn't be a level. Weight in a distant band can pull a mark far out, and the centre too.", "Densities of states are of both spins, and are converged to about 5%, except beside narrow peaks and in dips. Those at the Fermi level are averaged over about 0.1 eV, so beside a steep edge they take in its tail.", "These states are calculated without spin–orbit coupling, which would split Au 5d."], "caution": "Some of these results are doubtful; see the notes after them.", "structure": {"cell": {"a": 2.869, "c": 12.008}, "sites": [["Pd", "2a", 0, 0, 0], ["Ag", "2a", 0, 0, 0.3368], ["Au", "2a", 0, 0, 0.6637]], "relaxed_in": "r²SCAN", "starting_structure": "a calculated one from the Alexandria database"}, "values": {"filled_shells": {"Pd 4d": {"electrons_per_atom": 9.5, "centre_eV": -2.08, "lower_mark_eV": -4.6, "upper_mark_eV": -0.8}, "Ag 4d": {"electrons_per_atom": 9.9, "centre_eV": -4.41, "lower_mark_eV": -5.8, "upper_mark_eV": -2.6}, "Au 5d": {"electrons_per_atom": 9.8, "centre_eV": -4.18, "lower_mark_eV": -5.9, "upper_mark_eV": -1.9}}, "states_at_the_fermi_level_per_eV_per_atom": 0.36, "mean_states_per_eV_per_atom_in_ranges_from_the_fermi_level": {"−1.5 to 0 eV": 1.17, "−0.3 to 0 eV": 0.38, "0 to 0.3 eV": 0.32, "0 to 1.5 eV": 0.27}, "shares_at_the_fermi_level_percent": {"Pd 4d": 45, "Au 5d": 9, "Ag 4d": 5, "the rest": 41}, "states_at_the_fermi_level_per_eV_per_atom_of_its_element": {"Pd 4d": 0.49, "Ag 4d": 0.054, "Au 5d": 0.098}}, "ground_state": {"method": "r²SCAN", "program": "our DFT code", "energy_above_hull_meV_per_atom": 22, "magnetic_order": "none"}, "notes_on_the_results": {"notes": ["Within 1.5 eV of the Fermi level the density of states, per eV and atom and averaged over about 0.1 eV, is highest (2.08) at −0.90 eV. Within 1.5 eV of the Fermi level it is lowest (0.23) at +1.15 eV.", "The rest of the states lies in shells that aren't named, such as most elements' outer s, or in no orbital, as between the atoms. At the Fermi level it is so large that the named shells are a poor description. Most metals' empty p shells aren't projected on, so their neighbours' counts and shares take in part of that weight.", "The remaining notes are on the crystal's structure and ground state.", "Another structure of this formula, one built by analogy with a form of LiPdAu, in space group C2, lies 22 meV per atom below the crystal."]}, "run_times": {"this_property": ["Our DFT code, r²SCAN single point with density of states (3 atoms, 13×13×13 k-mesh, 23×23×23 k-mesh for the density of states): 42 s on 4 vCPUs (AMD EPYC)."]}}